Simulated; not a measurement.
{"material": "amorphous SiO₂/largely crystalline HfO₂ with an oxide layer of 75% Ag and 25% Mo", "family": "dipole layers between amorphous silica and largely crystalline hafnia", "design": {"dopant": "Mo", "codopant": "Ag", "share": 75}, "added_cations_1e14_per_cm2": {"Ag": 5.44, "Mo": 1.81}, "method": "Learned potentials made this structure. NEP89 quenched the two films, and PET-MAD relaxed them, and then, with every mass set to 25 u, melted the middle of the stack at 5000 K, held it at 3200 K for 4.5 ps, cooled it to 1400 K in 9 ps and then to 100 K, and relaxed it. r²SCAN at 500 eV (PAW, Γ point, dipole correction) then relaxed it for up to 12 steps, towards 0.12 eV/Å. Atoms tagged 0 stayed where the potentials put them, and those tagged 2 moved as one body. The undoped stacks' and crystalline oxides' values were calculated beforehand in the DFT code, with the same PAW files. A threshold shift is the vacuum step of a blank, which is the same stack with a layer of HfO₂, less this stack's.", "check_against_measurements": "This method missed its check: for six elements, differences between mean shifts were 0.32 V off, where 0.25 was allowed and predicting no change gives 0.44. That supports a large change's direction, and not its size. The other quantities are unchecked. No measured shift was compared for Ag. No measured shift was compared for Mo.", "limits": "There is no silicon channel, gate metal or fixed charge, and the layer was put at the interface by hand. The potentials have no explicit long-range electrostatics. PET-MAD's energies favour large dipoles more than r²SCAN's do, so it probably exaggerates differences between layers. The slab's free faces can set its gap. The melt's height is fixed by an assumed volume for each oxide, which the added thickness mostly repeats.", "note": "This is one small glass. Its step scatters from glass to glass by 0.6 to 1.2 V, depending on the layer, so only the mean of many is a prediction. A state's shares are as the DFT code divides it among the atoms, and another division would give other shares.", "zero_of_the_shifts": "The blank only adds HfO₂ to HfO₂, which should shift nothing, yet its vacuum step lies 0.26 ± 0.05 V from that of the stack with no layer, for an unknown cause. So the zero of these shifts is unsure by about that much, and those from the blank were mostly more negative than the measured ones.", "threshold_shift_of_all_cells_V": {"mean": -0.892, "standard_error": 0.084, "cells": 124, "mean_from_the_stack_with_no_layer": -0.617}, "r2SCAN": {"vacuum_step_hafnia_less_silica_eV": -0.748, "slab_gap_eV": 2.105, "highest_filled_state_shares": {"O": 0.42, "Si": 0.0, "Hf": 0.04, "Ag": 0.54, "Mo": 0.0}, "lowest_empty_state_shares": {"O": 0.37, "Si": 0.0, "Hf": 0.04, "Ag": 0.09, "Mo": 0.5}, "threshold_shift_V": -0.927, "largest_force_left_eV_per_angstrom": 0.08, "dopants": {"Ag": {"effective_coordination_number": 2.78, "oxygen_bond_angstrom": 2.27, "share_of_its_oxygens_on_Si": 0.21, "share_of_its_oxygens_on_Hf": 0.79}, "Mo": {"effective_coordination_number": 4.31, "oxygen_bond_angstrom": 1.804, "share_of_its_oxygens_on_Si": 0.11, "share_of_its_oxygens_on_Hf": 0.67}}, "Si_O_Si_bridges": 45, "oxygens_on_one_Si": 6, "O_O_bonds": 0}, "structure_from_the_learned_potentials": {"cell_angstrom": [10.5, 10.5, 29.0], "elements": "O O O Si O O O Si Si Si O O O O Si O O O O O O O O O O Si Si O O O Si Si O Si O O Si O O O Si Si Si O Si O O Si O O O O O O O O Si O Si O O Si Si O Si O Si Si O Si O O O Hf O O Hf O O Hf O O O Hf O O Hf Hf Hf O O Hf Hf O O O Hf Hf O O O O O O O Hf O Hf Hf Hf O O O O O O O Hf O O Hf O O Hf O Hf O O O Hf Hf O Hf O O O O O O O O Hf Hf O O O Ag O O O Ag Ag O Ag Mo Ag O Mo O O Ag", "tags": "10011101101011011000001010011010111000100000101001110010001011000011011122122111111212222111221121222212211112121222111122112111111121211222212111111111111111111", "positions_angstrom": [[8.803, 8.6, 11.621], [8.244, 7.063, 5.038], [1.873, 1.411, 6.858], [3.518, 4.017, 13.147], [3.343, 5.492, 12.337], [2.269, 6.331, 10.081], [1.326, 9.439, 7.127], [6.437, 6.104, 10.432], [9.984, 2.763, 9.46], [7.905, 9.722, 8.334], [7.41, 2.557, 12.216], [9.821, 8.393, 6.316], [6.554, 7.544, 11.068], [2.299, 3.097, 12.612], [4.308, 3.884, 6.247], [1.577, 0.855, 11.504], [5.755, 3.087, 10.084], [9.495, 9.501, 8.663], [7.973, 9.884, 5.123], [5.726, 4.216, 5.523], [7.394, 2.097, 5.391], [3.8, 10.243, 7.352], [10.228, 2.612, 12.474], [7.485, 3.846, 7.44], [7.329, 5.908, 9.111], [7.238, 3.66, 5.827], [0.405, 1.994, 6.607], [0.902, 2.978, 10.216], [6.795, 4.985, 11.548], [1.698, 5.361, 7.594], [4.924, 9.796, 12.822], [2.68, 9.256, 7.974], [3.35, 3.953, 10.235], [2.275, 9.944, 11.107], [9.044, 1.768, 10.338], [7.784, 0.582, 7.453], [1.443, 4.853, 6.063], [3.001, 4.612, 5.552], [4.96, 3.432, 12.654], [8.394, 4.509, 5.048], [8.338, 4.94, 8.298], [3.43, 1.327, 7.247], [1.965, 6.646, 8.533], [0.536, 7.417, 8.59], [7.308, 8.951, 11.16], [4.382, 4.26, 7.851], [9.3, 4.222, 9.36], [0.031, 8.687, 7.719], [7.431, 8.528, 7.295], [2.364, 9.69, 9.518], [3.77, 9.807, 11.694], [6.404, 9.818, 12.179], [0.649, 3.451, 5.97], [0.347, 5.81, 5.26], [7.144, 9.721, 9.731], [4.195, 2.248, 6.16], [9.213, 5.822, 5.575], [9.158, 5.789, 7.202], [6.218, 3.474, 11.619], [9.852, 1.128, 5.727], [4.752, 8.335, 13.65], [1.167, 2.41, 11.718], [8.248, 0.815, 5.899], [3.086, 7.684, 7.914], [8.273, 8.459, 5.88], [10.147, 2.132, 8.002], [3.472, 5.485, 10.702], [4.397, 3.305, 9.189], [3.798, 1.894, 8.719], [8.86, 1.845, 11.963], [1.283, 8.899, 11.859], [4.854, 6.01, 10.096], [9.228, 1.03, 21.686], [5.304, 9.866, 22.387], [3.33, 2.328, 16.85], [4.03, 2.724, 23.584], [5.503, 6.187, 22.074], [8.484, 9.722, 19.311], [9.582, 7.893, 21.109], [2.208, 4.243, 19.868], [3.356, 4.297, 14.694], [4.966, 9.293, 16.343], [9.106, 0.048, 16.368], [2.923, 7.749, 23.33], [10.372, 7.881, 14.208], [1.136, 4.4, 21.891], [5.397, 2.654, 22.044], [7.857, 0.987, 23.222], [0.466, 6.396, 21.874], [5.245, 6.422, 15.916], [3.349, 4.891, 18.022], [7.217, 0.81, 19.659], [2.683, 4.402, 23.193], [3.484, 9.704, 23.779], [8.884, 3.883, 21.318], [7.269, 6.971, 21.054], [0.065, 2.598, 22.151], [1.844, 1.404, 18.842], [6.103, 8.135, 22.876], [6.952, 5.974, 23.571], [3.89, 4.307, 21.548], [6.418, 4.372, 21.667], [5.582, 5.608, 19.849], [8.817, 9.508, 23.184], [1.229, 8.344, 22.421], [0.084, 7.36, 16.118], [6.398, 7.777, 18.101], [4.994, 6.08, 18.079], [4.853, 2.416, 18.142], [8.078, 7.608, 22.745], [6.008, 0.725, 18.056], [9.226, 2.657, 23.704], [5.84, 9.595, 20.239], [1.552, 2.732, 23.756], [1.654, 6.158, 23.635], [1.207, 0.741, 22.216], [3.344, 0.102, 18.604], [7.974, 7.595, 19.247], [0.638, 10.251, 19.683], [8.282, 5.637, 18.84], [10.315, 9.837, 21.622], [3.957, 7.777, 21.672], [1.079, 8.794, 16.891], [4.862, 9.346, 18.517], [6.241, 0.044, 23.962], [2.264, 4.084, 16.412], [6.063, 4.029, 17.78], [1.266, 3.486, 18.14], [8.872, 0.44, 12.7], [10.116, 9.345, 12.876], [7.304, 4.125, 19.742], [7.29, 8.217, 15.035], [7.99, 4.3, 23.069], [9.329, 7.82, 17.648], [6.52, 0.925, 21.657], [1.281, 6.07, 20.042], [1.038, 2.528, 20.343], [6.751, 2.739, 23.552], [9.382, 6.033, 23.081], [3.907, 0.927, 21.708], [4.108, 6.015, 23.593], [10.081, 9.77, 17.936], [2.783, 1.123, 23.355], [5.878, 2.552, 19.994], [1.084, 5.72, 16.162], [8.227, 2.412, 19.036], [3.389, 0.724, 15.417], [3.843, 7.64, 18.477], [8.754, 2.236, 15.041], [4.858, 0.494, 13.855], [9.928, 4.502, 18.22], [1.819, 8.104, 19.251], [3.401, 2.623, 19.469], [6.825, 1.183, 14.522], [5.616, 8.034, 15.279], [7.591, 3.233, 16.508], [0.462, 0.291, 14.312], [10.249, 1.357, 15.537], [0.622, 0.987, 17.283], [0.84, 2.799, 15.522], [1.879, 7.004, 13.251]]}, "structure_after_r2SCAN": {"cell_angstrom": [10.5, 10.5, 29.0], "elements": "O O O Si O O O Si Si Si O O O O Si O O O O O O O O O O Si Si O O O Si Si O Si O O Si O O O Si Si Si O Si O O Si O O O O O O O O Si O Si O O Si Si O Si O Si Si O Si O O O Hf O O Hf O O Hf O O O Hf O O Hf Hf Hf O O Hf Hf O O O Hf Hf O O O O O O O Hf O Hf Hf Hf O O O O O O O Hf O O Hf O O Hf O Hf O O O Hf Hf O Hf O O O O O O O O Hf Hf O O O Ag O O O Ag Ag O Ag Mo Ag O Mo O O Ag", "tags": "10011101101011011000001010011010111000100000101001110010001011000011011122122111111212222111221121222212211112121222111122112111111121211222212111111111111111111", "positions_angstrom": [[8.762, 8.603, 11.659], [8.244, 7.063, 5.038], [1.873, 1.411, 6.858], [3.576, 3.955, 13.112], [3.366, 5.452, 12.341], [2.273, 6.307, 10.076], [1.326, 9.439, 7.127], [6.438, 6.124, 10.428], [9.992, 2.76, 9.462], [7.905, 9.722, 8.334], [7.45, 2.566, 12.179], [9.821, 8.393, 6.316], [6.533, 7.563, 11.066], [2.321, 3.08, 12.589], [4.308, 3.884, 6.247], [1.57, 0.852, 11.466], [5.801, 3.092, 10.029], [9.495, 9.501, 8.663], [7.973, 9.884, 5.123], [5.726, 4.216, 5.523], [7.394, 2.097, 5.391], [3.8, 10.243, 7.352], [10.247, 2.605, 12.459], [7.485, 3.846, 7.44], [7.335, 5.922, 9.105], [7.238, 3.66, 5.827], [0.405, 1.994, 6.607], [0.912, 2.998, 10.206], [6.806, 4.993, 11.526], [1.698, 5.361, 7.594], [4.891, 9.834, 12.853], [2.68, 9.256, 7.974], [3.376, 3.942, 10.232], [2.255, 9.926, 11.115], [9.079, 1.743, 10.334], [7.784, 0.582, 7.453], [1.443, 4.853, 6.063], [3.001, 4.612, 5.552], [4.994, 3.375, 12.572], [8.394, 4.509, 5.048], [8.338, 4.94, 8.298], [3.43, 1.327, 7.247], [1.965, 6.646, 8.533], [0.536, 7.417, 8.59], [7.278, 8.978, 11.18], [4.382, 4.26, 7.851], [9.29, 4.214, 9.359], [0.031, 8.687, 7.719], [7.431, 8.528, 7.295], [2.362, 9.676, 9.521], [3.74, 9.807, 11.718], [6.357, 9.873, 12.164], [0.649, 3.451, 5.97], [0.347, 5.81, 5.26], [7.147, 9.727, 9.732], [4.195, 2.248, 6.16], [9.213, 5.822, 5.575], [9.158, 5.789, 7.202], [6.263, 3.467, 11.57], [9.852, 1.128, 5.727], [4.786, 8.35, 13.638], [1.183, 2.403, 11.7], [8.248, 0.815, 5.899], [3.086, 7.684, 7.914], [8.273, 8.459, 5.88], [10.147, 2.132, 8.002], [3.481, 5.473, 10.706], [4.416, 3.299, 9.183], [3.798, 1.894, 8.719], [8.886, 1.825, 11.961], [1.25, 8.891, 11.857], [4.856, 6.012, 10.092], [9.287, 1.053, 21.62], [5.363, 9.889, 22.321], [3.264, 2.148, 16.91], [4.089, 2.747, 23.518], [5.562, 6.21, 22.008], [8.46, 9.761, 19.173], [9.636, 7.923, 21.028], [2.256, 4.219, 19.868], [3.506, 4.152, 14.674], [5.009, 9.312, 16.295], [9.096, 0.115, 16.329], [2.983, 7.772, 23.265], [10.373, 7.833, 14.231], [1.195, 4.423, 21.825], [5.456, 2.677, 21.978], [7.917, 1.01, 23.156], [0.525, 6.419, 21.808], [5.415, 6.43, 15.827], [3.646, 4.654, 17.871], [7.167, 0.846, 19.541], [2.743, 4.426, 23.128], [3.544, 9.727, 23.713], [8.964, 3.921, 21.258], [7.327, 6.999, 20.985], [0.124, 2.621, 22.085], [1.907, 1.404, 18.747], [6.162, 8.158, 22.81], [7.011, 5.997, 23.506], [3.949, 4.33, 21.483], [6.477, 4.395, 21.601], [5.637, 5.644, 19.785], [8.877, 9.531, 23.119], [1.288, 8.367, 22.355], [0.242, 7.35, 16.13], [6.471, 7.795, 18.035], [5.123, 6.097, 17.991], [4.844, 2.644, 18.095], [8.138, 7.631, 22.68], [5.872, 0.819, 18.003], [9.285, 2.68, 23.638], [5.84, 9.622, 20.154], [1.612, 2.756, 23.69], [1.713, 6.181, 23.569], [1.267, 0.764, 22.15], [3.197, -0.113, 18.648], [8.041, 7.641, 19.196], [0.612, 10.272, 19.622], [8.364, 5.676, 18.795], [10.374, 9.86, 21.557], [4.016, 7.8, 21.607], [1.14, 8.904, 16.744], [4.844, 9.348, 18.442], [6.3, 0.067, 23.896], [2.328, 4.004, 16.337], [6.268, 4.106, 17.723], [1.337, 3.596, 18.096], [8.875, 0.428, 12.703], [10.108, 9.31, 12.91], [7.391, 4.155, 19.687], [7.365, 8.355, 14.949], [8.049, 4.323, 23.004], [9.469, 7.816, 17.635], [6.58, 0.948, 21.592], [1.417, 6.093, 19.999], [1.07, 2.544, 20.261], [6.81, 2.762, 23.486], [9.441, 6.056, 23.016], [3.966, 0.95, 21.642], [4.168, 6.038, 23.527], [10.113, 9.802, 17.866], [2.842, 1.146, 23.289], [5.903, 2.623, 19.918], [1.381, 5.779, 16.077], [8.246, 2.417, 18.984], [3.136, 0.327, 15.531], [3.886, 7.581, 18.325], [8.765, 2.258, 14.943], [4.772, 0.507, 13.917], [9.998, 4.562, 18.17], [2.021, 8.22, 19.49], [3.431, 2.577, 19.469], [6.762, 1.198, 14.54], [5.71, 8.07, 15.235], [7.657, 3.268, 16.394], [0.484, 0.26, 14.289], [10.242, 1.375, 15.476], [0.599, 1.054, 17.236], [0.859, 2.808, 15.452], [1.807, 6.862, 13.311]]}, "run_times": ["melt and quench of 2 cells with the learned potential PET-MAD, 64 runs (161 atoms): 1,907 to 6,423 s each on 4 vCPUs (AMD EPYC, Intel Xeon).", "r²SCAN relaxation, 124 runs (161 atoms): 119 to 1,151 s each on 16 vCPUs (AMD EPYC, Intel Xeon).", "HSE06 single point, 4 runs (161 atoms): 482 to 932 s each on 16 vCPUs (AMD EPYC, Intel Xeon)."]}